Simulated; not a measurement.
{"formula": "NaTbGeO4", "space_group": "Pnma", "property": "band gap", "method": {"name": "HSE06, without phonons or spin–orbit coupling", "program": "our DFT code"}, "notes": ["Real 4f levels can lie within the gap, and absorb light below it.", "Coordinates of k are in the reciprocal axes of the conventional cell.", "The remaining notes are on the crystal's structure and ground state.", "Tb is calculated as trivalent, with its 4f electrons held in the core, so their moment and levels are left out. Its PAW file is pslibrary's, regenerated with an added f projector that was set by agreement with VASP."], "structure": {"cell": {"a": 11.459, "b": 6.47, "c": 5.274}, "sites": [["Na", "4a", 0, 0, 0], ["Tb", "4c", 0.2223, 0.25, 0.4973], ["Ge", "4c", 0.4038, 0.25, 0.0574], ["O", "4c", 0.0453, 0.25, 0.3212], ["O", "4c", 0.3908, 0.25, 0.7309], ["O", "8d", 0.1723, 0.543, 0.7093]], "relaxed_in": "r²SCAN", "starting_structure": "a calculated one from the Materials Project"}, "values": {"band_gap_eV": 5.46, "gap_type": "indirect", "valence_top_at": "zone-boundary point k = (0.5, 0, 0.5)", "conduction_bottom_at": "Γ", "least_direct_gap_eV": 5.61, "least_direct_gap_at": "Γ"}, "ground_state": {"method": "r²SCAN", "program": "our DFT code", "energy_above_hull_meV_per_atom": 0, "band_gap_eV": 4.34, "magnetic_order_without_4f_moments": "none"}, "notes_on_the_results": {"notes": ["The remaining notes are on the crystal's structure and ground state.", "Tb's filled 4f level can really lie above the anions' bands, and narrow the gap greatly. Tb₂O₃'s measured optical gap is 3.8 eV (quoted by Gillen et al., arXiv:1208.0503), while in our test HSE06 gave 5.1 with Tb's 4f shell frozen."], "on_the_method": {"known_error": "In our tests on crystals other than halides to which it gave 4 to 6 eV, HSE06 missed 14 measured band gaps by 0.4 eV on average, nearly always too narrow, and 28 edges of absorption by as much, either way."}}, "run_times": {"this_property": ["Our DFT code, HSE06 single point with band energies (28 atoms, 18 k-points, bands at 6 k-points): 3.4 min on 16 vCPUs (AMD EPYC)."]}}